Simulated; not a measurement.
{"fragment": "NO", "formula": "NO", "covered_by": "PhEt*, 2 in the cell, or 1.3 a nm²", "abbreviations": {"PhEt": "ethylbenzene, C8H10"}, "face": "Ru(0001)", "about": "Part of a network of reactions for the thermal atomic layer deposition of Ru on itself. The slab was cut from the crystal at rev-vdW-DF2's lattice (a = 2.711, c = 4.276 Å), and is 6.4 Å thick, with its lowest 50% of atoms held. In rev-vdW-DF2's tests of this slab with Cl, CO and an adatom, a finer k-mesh than the energies' moved an energy of adsorption by up to 0.01 eV (0.5%), a wider cell (where the site was the same) by 0.01 eV (0.6%), and more held layers by 0.07 eV (3.3%), where the percentages are of those energies' mean size.", "method": "Plane-wave PAW DFT in our DFT code. rev-vdW-DF2 made the structures and vibrations, from starts that learned potentials proposed, and r²SCAN+rVV10, optB88-vdW and RPBE are single points on those structures. optB88-vdW is close kin to rev-vdW-DF2, so their agreement shows little. RPBE has no dispersion, so it binds large fragments too weakly, to the slab and to each other. A star marks what is adsorbed. Energies are electronic, with no zero-point energy unless they say so. PET-MAD ran with D3 dispersion. The slab is Ru100, with its lowest 50 atoms held, in a cell of 1.59 nm² by 25 Å, with a dipole correction. Its k-mesh is 2×2 shifted for structures and 3×3 shifted for energies, which are extrapolated from a Gaussian smearing of 0.2 eV. Each energy had a search for lower electronic states. rev-vdW-DF2's also tested for a magnet, and the other methods have spin only where it found one. In a bond or a structure the slab's atoms are marked (s) and the layer's (l), and z is from the slab's highest atom under the layer alone. Atoms count as bonded within 1.22 times the sum of their covalent radii plus 0.1 Å, and hollows of different stacking aren't told apart. Wavenumbers are with the slab held still, so by the reduced mass the stretch of a bond to one of its atoms is too low, by up to about half where that atom is much the lighter. The layer is held still too, so the stretch of a heavy atom's bond to one of its light atoms can be several times too low. The layer's copies are spectators, and whatever the equation names is added to them. Every structure has that same count, which stay whole on the slab but are arranged anew, and its energy is taken against the layer alone, as its own search arranged it, which needn't be the lowest way. What is added can squeeze the spectators into the rest of a small cell, which can cost more than on a wide face at this coverage. Only a metal atom that is added, bare or in a complex, may bond to spectators, and not if one of its ligands is their like. Any other bond to one counts as another species, and so as another step. Whether such a layer would form, or last at a process's temperature, isn't tested here.", "the_layer_alone_in_rev-vdW-DF2": {"copies_by_their_bonds": {"C to 1 Ru (×5)": 2}}, "known_errors": ["Against 9 binding energies of H, O and small molecules on Ru, Rh and Ir, derived from measurements, the mean absolute error was 0.33 eV (29% of the mean size) in rev-vdW-DF2, 0.49 (43%) in r²SCAN+rVV10, 0.33 (29%) in optB88-vdW and 0.29 (25%) in RPBE. In rev-vdW-DF2, all of them were too strong. RPBE's error is mostly that of NH₃ and two alkanes, which it binds too weakly or not at all. In rev-vdW-DF2, 7 differences between them of over 0.2 eV (0.61 on average) were 25% off, and 100% had the right sign. So rev-vdW-DF2 missed our pass mark (0.2 eV and 25%, with differences under 50% off and 85% right in sign). Trends between faces are barely tested. No measured case had a halogen, a precursor or a large ligand, or was on Mo or a compound.", "That check is of clean faces. Among spectators only two values were checked, water's binding among O on Ru and CO's barrier to burning among O on Rh (with 0.44 of a layer, against the measured 0.5), and the mean absolute error was 0.18 eV (20% of the mean size) in rev-vdW-DF2, 0.33 (37%) in r²SCAN+rVV10, 0.18 (21%) in optB88-vdW and 0.27 (30%) in RPBE. These are too few for a pass.", "A lower arrangement may exist. A fragment that is no step's reactant has seldom had such a start.", "Of 161 random states and tops on covered faces, a search twice as long from another seed found one lower by over 0.1 eV for 29 (18%), by 1.12 eV at most, and only a higher one for 25. It found one for 1 of the 2 that had none.", "In 14 random cases with no spin in the narrower cells, VASP's r²SCAN+rVV10 gave the saddles' heights over their two ends within 0.008 eV of this program's on average (1.0% of their mean size), and 0.04 eV at worst."], "search": "The learned potential PET-MAD relaxed 73 starts, and then 32 changes to the lowest. Some were set aside, as it bonded to a spectator (6 starts). Another learned potential relaxed the lowest again. DFT relaxed 4 of the proposed structures.", "reaction": "NO(g) → NO*", "its_energy_eV": {"covered": {"rev-vdW-DF2": -2.95, "r²SCAN+rVV10": -3.08, "optB88-vdW": -2.88, "RPBE": -2.04, "range": "1.04 eV, 38% of their mean size (0.20 eV without RPBE)", "signs": "agree"}, "clean": {"rev-vdW-DF2": -2.86, "r²SCAN+rVV10": -2.9, "optB88-vdW": -2.79, "RPBE": -2.18}}, "rise_from_the_clean_face_eV": {"rev-vdW-DF2": -0.09, "r²SCAN+rVV10": -0.18, "optB88-vdW": -0.08, "RPBE": 0.14, "range": "0.32 eV, 261% of their mean size (0.10 eV without RPBE)", "signs": "differ, but only by RPBE's"}, "in_rev-vdW-DF2": {"bonded": "N to 3 Ru; O to 1 Ru", "bonded_on_the_clean_face": "N to 3 Ru", "bonds_to_the_slab_Å": {"N1–Ru(s)": [1.99, 2.01, 2.03], "O2–Ru(s)": [2.24]}, "own_bonds_Å": {"N1–O2": 1.3}, "bader_charge_e": -0.91, "bader_charges_e": {"N1": -0.37, "O2": -0.54}, "work_function_eV": {"the_layer_alone": 3.92, "with_it": 4.04}, "wavenumbers_cm-1": "143 218 316 413 508 1113", "to_the_nearest_spectators_Å": ["O2–H(l) 2.20", "O2–H(l) 2.74"], "structure_Å": "N1 0.00 0.00 1.17; O2 0.05 0.92 2.09; Ru(s) 1.41 -0.80 0.01; Ru(s) -0.03 1.64 -0.03; Ru(s) -1.43 -0.80 0.00; H(l) -2.10 1.18 2.49; H(l) 0.50 3.58 2.51"}, "notes": ["Some of the clean face's values are from a cell of another width."], "run_times": ["a search for a fragment's layers with the learned potential PET-MAD (208 atoms): 3,954 s on 16 vCPUs (AMD EPYC).", "anneals by molecular dynamics, and relaxations with a learned potential, and not DFT (136 atoms): 114 s on one shared H100.", "relaxations with a learned potential, and not DFT, 2 runs (136 to 138 atoms): 2 s each on one shared H100.", "rev-vdW-DF2 relaxation of a slab in our DFT code, 8 runs (136 to 138 atoms): 252 to 832 s each on 16 vCPUs (AMD EPYC, Intel Xeon).", "rev-vdW-DF2 single point on a slab in our DFT code, with a search for lower electronic states, 4 runs (136 to 138 atoms): 80 to 1,830 s each on 16 vCPUs (AMD EPYC, Intel Xeon).", "a search for a fragment's poses with the learned potential PET-MAD (102 atoms): 141 s on 16 vCPUs (Intel Xeon).", "a search for a fragment's poses among spectators with the learned potential PET-MAD (138 atoms): 634 s on 16 vCPUs (Intel Xeon).", "r²SCAN+rVV10 single point on a slab in our DFT code, with a search for lower electronic states, 2 runs (136 to 138 atoms): 437 to 1,202 s each on 16 vCPUs (AMD EPYC, Intel Xeon).", "optB88-vdW single point on a slab in our DFT code, with a search for lower electronic states, 2 runs (136 to 138 atoms): 120 to 167 s each on 16 vCPUs (AMD EPYC, Intel Xeon).", "RPBE single point on a slab in our DFT code, with a search for lower electronic states, 2 runs (136 to 138 atoms): 109 to 152 s each on 16 vCPUs (AMD EPYC, Intel Xeon).", "rev-vdW-DF2 force constants of an adsorbate by finite differences in our DFT code (138 atoms): 464 s on 16 vCPUs (AMD EPYC)."]}